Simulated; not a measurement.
{"formula": "LiPd2Ge", "space_group": "Fm-3m", "property": "relaxed structure and ground state", "method": {"name": "SCAN", "program": "VASP 6.6.1", "in_general": "The crystal is relaxed with density functional theory in VASP, a plane-wave PAW code, using SCAN, a meta-GGA functional, with spin. DFT starts from a learned potential's guess (PET-MAD or PET-OMat) where that lies near the starting structure, and from the starting structure too where the guess goes far. A few collinear magnetic orders are tried wherever a moment survives, and the relaxation keeps the starting symmetry unless such an order lowers it. All this is at 0 K, for perfectly ordered crystals, without zero-point energy, spin–orbit coupling, a Hubbard U or long-range dispersion forces. VASP gives the energies, forces and stresses, and our own optimiser moves the atoms and the cell, with the stress corrected for the finite cutoff."}, "values": {"volume_Å3_per_atom": 13.42, "density_g_per_cm3": 9.04, "formation_energy_eV_per_atom": -0.651, "band_gap_eV": 0.0, "magnetic_order": "none"}, "structure": {"cell": {"a": 5.989}, "sites": [["Li", "4a", 0, 0, 0], ["Pd", "8c", 0.25, 0.25, 0.25], ["Ge", "4b", 0.5, 0.5, 0.5]], "relaxed_in": "SCAN", "starting_structure": "a calculated one from the Materials Project", "before_relaxation": {"space_group": "Fm-3m", "cell": {"a": 6.024}, "sites": [["Li", "4a", 0, 0, 0], ["Pd", "8c", 0.25, 0.25, 0.25], ["Ge", "4b", 0.5, 0.5, 0.5]]}}, "notes_on_the_results": {"notes": ["Relaxed LiPd₂Ge: space group Fm-3m, 4 atoms in the primitive cell, 13.42 Å³ per atom, 9.04 g/cm³", "Neighbours: Li has 8 Pd at 2.59 Å and 6 Ge at 2.99 Å. Pd has 4 Ge at 2.59 Å, 4 Li at 2.59 Å and 6 Pd at 2.99 Å. Ge has 8 Pd at 2.59 Å and 6 Li at 2.99 Å.", "Formation energy: −0.651 eV per atom, from bcc Li (space group Im-3m), fcc Pd (space group Fm-3m, ferromagnetic in SCAN, unlike the real metal) and Ge (space group Fd-3m).", "Magnetism: no moments. No lower state came from starting with parallel or opposed spins.", "Band gap (SCAN): none, so it is a metal. The density of states at the Fermi level, averaged over about 0.1 eV, is 0.41 per eV per atom."]}, "run_times": {"this_calculation": ["VASP, SCAN single point, 9 runs (light settings): from 91 s (4 atoms, 432 k-points) to 9.4 min (8 atoms, 256 k-points, spin-polarised) on 4 vCPUs (AMD EPYC), summing to 45 min.", "The learned potential PET-OMat, finite-difference Hessian to precondition DFT's relaxation, 2 runs (4 atoms): 8 to 12 s each on 4 vCPUs.", "VASP, SCAN relaxation (4 atoms, 7×7×7 k-mesh, 3 steps): 4.6 min on 4 vCPUs (AMD EPYC).", "VASP, SCAN relaxation (4 atoms, 2,000 k-points, 3 steps): 3.7 min on 16 vCPUs (Intel Xeon).", "VASP, SCAN single point with band energies (4 atoms, 9×9×9 k-mesh, bands at 83 k-points): 5.3 min on 4 vCPUs (AMD EPYC).", "Together these used 4.7 vCPU-hours."]}}